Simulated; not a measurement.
{"formula": "Y5PtAg2", "space_group": "Pbam", "property": "orbital make-up of the electronic states", "method": {"name": "r²SCAN, with Löwdin's projections of the states", "program": "our DFT code", "known_error": "In our tests on 61 crystals, our DFT code and VASP agreed within 0.05 eV on a centre and 1 point on a share nine times in ten, but another choice of orbitals often changes a share by 10 to 60% of itself, and typically moves a centre by 0.1 eV, or by 0.3 for an early metal's d and 0.7 for a metal's p."}, "notes": ["Our DFT code projects the states on free atoms' orbitals, made orthogonal by Löwdin's method, and our own script averages over energy, so counts and shares are approximate.", "A shell's centre is the mean energy of the middle 80% of its filled states, over all its element's atoms, and its marks are the means around their 10% and 90% points. Its count includes its share of the bonds, so a formally empty shell has one too.", "Energies are from the Fermi level, and states are counted down to −12 eV, or −17 for Y 4d. A shell may have gaps between its marks, so its centre is a mean and needn't be a level. Weight in a distant band can pull a mark far out, and the centre too.", "Densities of states are of both spins, and are converged to about 5%, except beside narrow peaks and in dips. Those at the Fermi level are averaged over about 0.1 eV, so beside a steep edge they take in its tail.", "The rest of the states lies in shells that aren't named, such as most elements' outer s, or in no orbital, as between the atoms. Most metals' empty p shells aren't projected on, so their neighbours' counts and shares take in part of that weight.", "The d shell of Y is wide enough to take in part of the neighbours' states, so its weight in the filled states and at the Fermi level can be too high.", "These states are calculated without spin–orbit coupling, which would split Pt 5d."], "values": {"filled_shells": {"Y 4d": {"electrons_per_atom": 2.1, "centre_eV": -1.7, "lower_mark_eV": -4.5, "upper_mark_eV": -0.2}, "Pt 5d": {"electrons_per_atom": 8.9, "centre_eV": -3.87, "lower_mark_eV": -4.2, "upper_mark_eV": -3.4}, "Ag 4d": {"electrons_per_atom": 9.7, "centre_eV": -5.18, "lower_mark_eV": -5.4, "upper_mark_eV": -4.9}}, "states_at_the_fermi_level_per_eV_per_atom": 0.92, "mean_states_per_eV_per_atom_in_ranges_from_the_fermi_level": {"−1.5 to 0 eV": 0.69, "−0.3 to 0 eV": 0.88, "0 to 0.3 eV": 0.61, "0 to 1.5 eV": 1.03}, "shares_at_the_fermi_level_percent": {"Y 4d": 75, "Ag 4d": 2, "Pt 5d": 1, "the rest": 21}, "states_at_the_fermi_level_per_eV_per_atom_of_its_element": {"Y 4d": 1.11, "Pt 5d": 0.11, "Ag 4d": 0.071}}, "structure": {"cell": {"a": 6.919, "b": 11.996, "c": 4.974}, "sites": [["Y", "2a", 0, 0, 0], ["Y", "4g", 0.1526, 0.291, 0], ["Y", "4h", 0.1738, 0.5922, 0.5], ["Pt", "2c", 0, 0.5, 0], ["Ag", "4h", 0.0832, 0.8456, 0.5]], "relaxed_in": "r²SCAN", "starting_structure": "a calculated one from the Alexandria database"}, "ground_state": {"method": "r²SCAN", "program": "our DFT code", "energy_above_hull_meV_per_atom": 43, "magnetic_order": "none"}, "notes_on_the_results": {"notes": ["Within 1.5 eV of the Fermi level the density of states, per eV and atom and averaged over about 0.1 eV, is highest (1.66) at +0.75 eV. It stays above half of that from +0.48 to +1.43 eV. Within 1.5 eV of the Fermi level it is lowest (0.43) at −1.05 eV."]}, "run_times": {"this_property": ["Our DFT code, r²SCAN single point with density of states (16 atoms, 105 k-points, 780-point k-mesh for the density of states): 1.8 min on 16 vCPUs (Intel Xeon)."]}}